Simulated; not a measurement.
{"compound": "Ta(hmds)(CH2tBu)2(C3H9NSi)", "formula": "C19H49N2Si3Ta", "g_per_mol": 570.8, "ligands_with_charges_guessed_from_their_bond_lengths": {"hmds": "C[Si](C)(C)[N-][Si](C)(C)C, bound by 1 N", "CH2tBu": "CC(C)(C)[CH2-], bound by 1 C", "C3H9NSi": "C[Si](C)(C)[N-2], bound by 1 N"}, "crystal": "The start is a measured structure (at 173 K, Chen and Xue, 2010, doi:10.1021/om100493s; COD 4066487). As it's used here, it's in P-1 and is made of molecules, with 4 C19H49N2Si3Ta in a primitive cell.", "method": "Plane-wave PAW DFT in VASP 6.6.1, at 520 eV, without spin–orbit coupling. rev-vdW-DF2 relaxed the crystal, with its cell and in its starting symmetry unless a mode at Γ proved clearly unstable, and the free molecule. r²SCAN-D4, r²SCAN+rVV10 and, in all but the dearest crystals, PBE0-D4 are single points on those structures. The compound is taken to stay this crystal and to evaporate whole: melting, other crystal forms, the loss of a ligand and decomposition weren't calculated, so a value doesn't show that it can be sublimed. Each molecule is in a cube that keeps it over 9 Å from its images, with a dipole correction. The crystal's k-mesh is 2×2×1 for its energies, in a primitive cell of 11.5×11.8×20.2 Å, and repeats over at least 10.5 Å for its relaxation. PBE0's exact exchange is cut off at 7 Å in both phases. No larger or smaller molecule was tried in the vapour. Its vibrations weren't calculated, so it has no vapour pressure, and the crystal's stability is untested.", "known_errors": ["In a check against measurements, rev-vdW-DF2 met our marks for enthalpies and temperatures, but missed our mark for changes between like compounds. They're mostly halides, carbonyls, cyclopentadienyls and β-diketonates, with no amide or alkoxide. Some vibrations, single points and gases' shapes were redone after its first scores.", "On 69 measured crystals the enthalpy's mean error was 13% in rev-vdW-DF2, 13% in r²SCAN-D4, 19% in r²SCAN+rVV10 and 11% in PBE0-D4, with biases of +8%, +3%, +17% and +3%. Part of that is the measurements', as two of one compound differ by 13% on average, in the 39 that have several. In rev-vdW-DF2 the change between 92 like pairs was off by 14 kJ/mol (81% of its mean size), with the right sign in 40 of the 53 changes of 10 kJ/mol or more.", "On 29, the kelvins at which a measured pressure is reached were off by 8%, 12%, 8% and 12%, in that order of methods, and the pressures by a mean 1.0, 1.6, 1.0 and 1.7 powers of ten. For the 16 metal-organics, hypothetical packings included, log10 of the calculated pressure over the measured one averaged +1.2, +1.9, +0.1 and +2.4, and 9 M(acac)3's entropies of sublimation were 12 to 20% too high, which r²SCAN+rVV10's high enthalpies offset.", "Hypothetical packings were off by 24% in 25 enthalpies and 15% in 6 temperatures, in rev-vdW-DF2. The worst temperature, ZrBr4's, was off by -44%.", "A second DFT program, our DFT code, repeated 44 early crystals' static energies on the same structures. It differed by a mean 1.5% in r²SCAN+rVV10, but was always lower in rev-vdW-DF2: by 4 to 7% for compounds with carbon, and by up to 18% for halides.", "In small crystals, 680 eV (six tested) or finer grids (five) moved the static energies by 0.6% at most. Another 3 Å on the least vacuum and the mesh's least repeat (eleven) moved them by up to 0.3%, or 2% in SbI3. A larger cell for the vibrations moved six crystals' entropies by up to 1.6%, and their lowest optical modes by up to 7%, but in 39 whose first cell had forces of over 0.04 eV/Å it moved the entropy by up to 6%, and in 17 of those a low mode by 10 to 58%. ", "For a random 30 early molecules of over 35 atoms, a longer search of the gas's shapes, from another seed, gained at most 0.6 kJ/mol (0.3% of the static energy). "], "spin": {"net_unpaired_electrons": "0", "about": "No other spin of the crystal's own molecule was calculated."}, "sublimation": [{"change": "Ta(hmds)(CH2tBu)2(C3H9NSi), crystal → Ta(hmds)(CH2tBu)2(C3H9NSi), gas", "static_energy_kJ_per_mol": {"rev-vdW-DF2": 133.4, "r²SCAN-D4": 113.0, "r²SCAN+rVV10": 132.3, "PBE0-D4": 109.5, "range": "23.9 kJ/mol, 20% of their mean size"}, "enthalpy_at_298_K_kJ_per_mol_guessed_as_2RT_less": {"rev-vdW-DF2": 128.4, "r²SCAN-D4": 108.1, "r²SCAN+rVV10": 127.3, "PBE0-D4": 104.5, "range": "23.9 kJ/mol, 20% of their mean size"}}], "parts_of_the_first_static_energy_kJ_per_mol": {"parting_the_rigid_molecules_in_rev-vdW-DF2": 140.5, "their_relaxing_in_the_gas_in_rev-vdW-DF2": -7.1, "the_D4_term_of_r²SCAN-D4": 86.5, "the_D4_term_of_PBE0-D4": 133.9}, "in_rev-vdW-DF2": {"mean_bonds_Å": {"measured": {"Ta–N": 1.879, "Ta–C": 2.151}, "relaxed_crystal": {"Ta–N": 1.9, "Ta–C": 2.172}, "gas": {"Ta–N": 1.897, "Ta–C": 2.175}}, "crystal": {"density_g_per_cm3": 1.386, "short_contacts_between_molecules_Å": {"C···H": 2.76, "H···H": 2.2, "C···C": 3.69}, "space_group": "P-1", "hall_symbol": "-P 1", "cell_Å_and_degrees": [11.48, 11.835, 20.182, 90.01, 90.007, 94.055], "fractional_sites": "Ta 0.2520 0.6847 0.3105; Ta 0.7518 0.1847 0.1896; Si 0.1977 0.3971 0.3499; Si 0.0315 0.7297 0.4110; Si 0.1722 0.9301 0.3404; Si 0.6973 0.8971 0.1501; Si 0.5309 0.2299 0.0895; Si 0.6721 0.4302 0.1599; N 0.2180 0.5414 0.3373; N 0.1410 0.7838 0.3550; N 0.7175 0.0415 0.1627; N 0.6406 0.2840 0.1455; C 0.0646 0.5484 0.1859; C 0.0804 0.7493 0.1471; C 0.1908 0.6035 0.0889; C 0.4305 0.6666 0.4588; C 0.6131 0.7579 0.4088; C 0.5391 0.5643 0.3720; C 0.1475 0.6428 0.1567; C 0.5026 0.6802 0.3948; C 0.0384 0.3481 0.3461; C 0.2589 0.3588 0.4329; C 0.2762 0.3203 0.2835; C 0.0950 0.6421 0.4777; C 0.9169 0.6424 0.3635; C 0.9580 0.8460 0.4551; C 0.2660 0.9485 0.2638; C 0.0378 0.0077 0.3229; C 0.2539 0.9990 0.4124; C 0.2525 0.6704 0.2031; C 0.4299 0.7342 0.3405; C 0.5646 0.0486 0.3142; C 0.5809 0.2495 0.3531; C 0.6912 0.1034 0.4112; C 0.1130 0.2575 0.0912; C 0.0386 0.0641 0.1283; C 0.9303 0.1662 0.0412; C 0.6478 0.1429 0.3434; C 0.0023 0.1800 0.1052; C 0.5380 0.8480 0.1539; C 0.7585 0.8588 0.0671; C 0.7760 0.8205 0.2165; C 0.4567 0.3463 0.0459; C 0.4167 0.1421 0.1370; C 0.5942 0.1429 0.0225; C 0.7535 0.4989 0.0878; C 0.5381 0.5081 0.1777; C 0.7663 0.4486 0.2364; C 0.7528 0.1703 0.2969; C 0.9296 0.2343 0.1594; H 0.0269 0.5751 0.2332; H 0.1105 0.4713 0.1954; H 0.9921 0.5263 0.1513; H 0.1359 0.8179 0.1235; H 0.0501 0.7806 0.1952; H 0.0031 0.7314 0.1152; H 0.1173 0.5858 0.0542; H 0.2368 0.5252 0.0940; H 0.2519 0.6687 0.0664; H 0.4829 0.6334 0.4993; H 0.3529 0.6078 0.4513; H 0.4006 0.7488 0.4751; H 0.5902 0.8410 0.4278; H 0.6652 0.7726 0.3633; H 0.6689 0.7201 0.4460; H 0.5969 0.5733 0.3283; H 0.4622 0.5079 0.3584; H 0.5871 0.5229 0.4116; H 0.9853 0.3941 0.3811; H 0.0253 0.2570 0.3578; H 0.0041 0.3610 0.2959; H 0.3519 0.3881 0.4368; H 0.2521 0.2661 0.4400; H 0.2124 0.3968 0.4742; H 0.2453 0.3428 0.2338; H 0.2615 0.2277 0.2893; H 0.3712 0.3416 0.2856; H 0.1429 0.5733 0.4567; H 0.0236 0.6045 0.5090; H 0.1552 0.6939 0.5099; H 0.8761 0.6944 0.3258; H 0.8471 0.6070 0.3967; H 0.9549 0.5714 0.3381; H 0.9048 0.8059 0.4954; H 0.8987 0.8905 0.4230; H 0.0206 0.9092 0.4782; H 0.3484 0.9062 0.2641; H 0.2175 0.9229 0.2185; H 0.2919 0.0398 0.2590; H 0.0635 0.0858 0.2951; H 0.9933 0.0325 0.3684; H 0.9743 0.9568 0.2922; H 0.2841 0.0872 0.4001; H 0.1993 0.0014 0.4572; H 0.3315 0.9536 0.4252; H 0.3042 0.7464 0.1840; H 0.3122 0.6000 0.2001; H 0.4778 0.7325 0.2923; H 0.4268 0.8258 0.3521; H 0.5269 0.0754 0.2670; H 0.4923 0.0265 0.3489; H 0.6104 0.9714 0.3046; H 0.5037 0.2317 0.3850; H 0.5506 0.2808 0.3050; H 0.6366 0.3180 0.3767; H 0.7525 0.1685 0.4337; H 0.7370 0.0250 0.4060; H 0.6178 0.0859 0.4459; H 0.1688 0.2195 0.0541; H 0.1650 0.2723 0.1368; H 0.0902 0.3406 0.0722; H 0.0962 0.0732 0.1720; H 0.0867 0.0226 0.0888; H 0.9616 0.0078 0.1418; H 0.8526 0.1076 0.0487; H 0.9828 0.1328 0.0008; H 0.9007 0.2484 0.0247; H 0.5037 0.8610 0.2041; H 0.5250 0.7569 0.1422; H 0.4849 0.8939 0.1189; H 0.7121 0.8971 0.0258; H 0.7515 0.7662 0.0600; H 0.8516 0.8880 0.0633; H 0.8709 0.8420 0.2145; H 0.7615 0.7278 0.2106; H 0.7449 0.8428 0.2662; H 0.3978 0.3906 0.0784; H 0.4030 0.3064 0.0058; H 0.5189 0.4096 0.0228; H 0.4550 0.0710 0.1621; H 0.3468 0.1068 0.1038; H 0.3760 0.1937 0.1749; H 0.6540 0.1952 0.9903; H 0.5227 0.1053 0.9913; H 0.6425 0.0742 0.0432; H 0.8310 0.4534 0.0749; H 0.7838 0.5871 0.0999; H 0.6986 0.5010 0.0430; H 0.4747 0.4575 0.2086; H 0.4932 0.5328 0.1323; H 0.5642 0.5864 0.2053; H 0.7180 0.4231 0.2818; H 0.7925 0.5398 0.2411; H 0.8486 0.4061 0.2360; H 0.8123 0.0997 0.2999; H 0.8046 0.2462 0.3161; H 0.9264 0.3258 0.1477; H 0.9775 0.2329 0.2076"}, "gas": {"Ta(hmds)(CH2tBu)2(C3H9NSi)": {"search": "The learned potential OrbMol-v2 relaxed 40 shaken starts, with any groups turned, and no other isomer tried. DFT relaxed the shape that it has in the crystal's start, and the potential's lowest. They ended within 0.3 kJ/mol.", "ligand_atoms_at_bonding_distance": "Ta has 2 C and 2 N", "dipole_D": 2.01, "structure_Å": "Ta -0.399 0.094 0.293; Si 2.422 2.068 1.015; Si 1.484 -1.353 -1.987; Si -1.431 -2.330 -1.494; N 1.122 1.001 0.586; N -0.092 -1.224 -1.178; C -0.667 3.381 -1.465; C -2.097 1.685 -2.629; C -3.156 3.483 -1.250; C 1.207 -1.753 3.074; C -0.878 -1.898 4.452; C 0.168 0.332 4.023; C -1.945 2.538 -1.359; C -0.115 -1.050 3.419; C 3.366 2.643 -0.510; C 3.640 1.198 2.159; C 1.721 3.576 1.898; C 2.819 -1.741 -0.725; C 1.829 0.245 -2.909; C 1.539 -2.735 -3.271; C -3.016 -1.701 -0.675; C -1.850 -2.456 -3.325; C -1.051 -4.028 -0.780; C -1.888 1.627 -0.112; C -0.965 -0.907 2.140; H 0.224 2.743 -1.566; H -0.533 4.004 -0.565; H -0.715 4.052 -2.339; H -3.019 1.081 -2.593; H -1.244 0.998 -2.751; H -2.153 2.326 -3.524; H -3.224 4.143 -2.131; H -3.076 4.119 -0.353; H -4.096 2.912 -1.178; H 1.823 -1.900 3.977; H 1.789 -1.160 2.352; H 1.018 -2.745 2.628; H -1.089 -2.905 4.055; H -1.841 -1.428 4.713; H -0.294 -2.015 5.380; H -0.773 0.836 4.304; H 0.696 0.972 3.302; H 0.788 0.246 4.931; H 3.833 1.799 -1.041; H 4.170 3.335 -0.209; H 2.715 3.176 -1.221; H 3.165 0.878 3.098; H 4.466 1.882 2.417; H 4.082 0.308 1.683; H 1.034 4.133 1.242; H 2.529 4.262 2.201; H 1.165 3.290 2.805; H 2.873 -0.968 0.054; H 3.804 -1.814 -1.215; H 2.618 -2.707 -0.231; H 1.091 0.391 -3.715; H 2.829 0.224 -3.372; H 1.782 1.115 -2.240; H 2.587 -2.828 -3.603; H 0.935 -2.509 -4.162; H 1.235 -3.719 -2.885; H -2.963 -1.487 0.403; H -3.419 -0.814 -1.187; H -3.760 -2.508 -0.789; H -2.871 -2.859 -3.432; H -1.172 -3.119 -3.878; H -1.832 -1.464 -3.805; H -1.877 -4.731 -0.976; H -0.135 -4.461 -1.209; H -0.911 -3.970 0.312; H -2.867 1.112 -0.003; H -1.786 2.266 0.795; H -1.916 -0.375 2.390; H -1.287 -1.922 1.821"}}}, "run_times": ["r²SCAN single point on a molecule, to choose its spin, in VASP (74 atoms): 66 s on 32 vCPUs (AMD EPYC).", "rev-vdW-DF2 relaxation of a crystal and its cell in VASP (296 atoms): 2,102 s on 32 vCPUs (AMD EPYC).", "single points on a crystal, up to r²SCAN+rVV10, in VASP (296 atoms): 3,261 s on 32 vCPUs (AMD EPYC).", "single points on a crystal, up to PBE0, in VASP (296 atoms): 8,296 s on 32 vCPUs (AMD EPYC).", "rev-vdW-DF2 single point on a molecule in its crystal's shape, in VASP, 2 runs (74 atoms): 157 to 292 s each on 32 vCPUs (Intel Xeon).", "a search of a molecule's shapes, with the learned potential OrbMol-v2 (74 atoms): 286 s on 8 vCPUs (AMD EPYC).", "rev-vdW-DF2 relaxation of a molecule in VASP, 2 runs (74 atoms): 707 to 1,208 s each on 32 vCPUs (AMD EPYC, Intel Xeon).", "single points on a molecule, up to r²SCAN+rVV10, in VASP (74 atoms): 536 s on 32 vCPUs (Intel Xeon).", "single points on a molecule, up to PBE0, in VASP (74 atoms): 248 s on 32 vCPUs (AMD EPYC)."]}